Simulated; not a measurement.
{"formula": "CoRh2Pt9", "space_group": "P4/mmm", "property": "electric field gradients and quadrupole couplings", "method": {"name": "r²SCAN", "program": "dft", "known_error": "These runs use the DFT code's usual PAW data, as the ground state did."}, "notes": ["The gradients are for atoms at rest. Vzz is the tensor's principal value of largest size. A coupling is the size of eQVzz/h, for the isotope's tabulated quadrupole moment Q (Stone, IAEA, INDC(NDS)-0833, 2021). A site's number counts its element's sites in the structure's order.", "Spin–orbit coupling is left out, which can move the gradients at and beside Pt. In our tests it moved some heavy elements' by next to nothing, and Bi's in Bi₂Se₃ by over half.", "The gradients are those of the magnetic state, whose order, uneven filling of the orbitals or slight distortion can give a site a gradient or an asymmetry that the structure's symmetry forbids. Where it makes a site's atoms differ, the largest is given. An NQR line leaves out the hyperfine field of that order, which would split it.", "The remaining notes are on the crystal's structure and ground state.", "r²SCAN puts the magnetic metals Cr, Fe and Co too low in energy beside many of their compounds, so one that has been made can seem unstable, most of all where that element is among its competing phases.", "r²SCAN can give a metal moments that are too large, or that the real one lacks, and can choose the wrong order."], "caution": "Some of these results are doubtful; see the notes after them.", "structure": {"cell": {"a": 3.892, "c": 11.71}, "sites": [["Co", "1a", 0, 0, 0], ["Rh", "2g", 0, 0, 0.3366], ["Pt", "1c", 0.5, 0.5, 0], ["Pt", "2e", 0, 0.5, 0.5], ["Pt", "2h", 0.5, 0.5, 0.3291], ["Pt", "4i", 0, 0.5, 0.1629]], "relaxed_in": "r²SCAN", "starting_structure": "a calculated one from the Alexandria database"}, "values": {"sites": {"Co": {"Vzz_1e21_V_per_m2": -2.25, "asymmetry": 0.0, "isotope": "59Co", "quadrupole_coupling_size_MHz": 22.8, "highest_NQR_line_MHz": 4.89}, "Rh": {"Vzz_1e21_V_per_m2": null}, "Pt1": {"Vzz_1e21_V_per_m2": -2.66, "asymmetry": 0.0, "Vzz_axis": "along c"}, "Pt2": {"Vzz_1e21_V_per_m2": -2.66, "asymmetry": 0.43, "Vzz_axis": "at right angles to c"}, "Pt3": {"Vzz_1e21_V_per_m2": -1.86, "asymmetry": 0.0, "Vzz_axis": "along c"}, "Pt4": {"Vzz_1e21_V_per_m2": -1.31, "asymmetry": 0.96, "Vzz_axis": "at right angles to c"}}}, "ground_state": {"method": "r²SCAN", "program": "dft", "energy_above_hull_meV_per_atom": 10, "magnetic_order": "antiferromagnetic"}, "notes_on_the_results": {"notes": ["In 10²¹ V/m², Vzz comes out as +0.4 (asymmetry 0.00) at Rh. That isn't given as a value, since it changes much with the k-points.", "At Pt1, a coarser mesh of k-points changes the gradient by 8%.", "At Pt2, a coarser mesh of k-points changes the gradient by 6%.", "By Löwdin's projections in the DFT code, Pt1's d orbitals hold 8.95 electrons, and dxy + dx²−y² − (dxz + dyz)/2 − dz² is +0.11, with z along the axis of Vzz; Pt2's d orbitals hold 8.89 electrons, and dxy + dx²−y² − (dxz + dyz)/2 − dz² is −0.06, with z along the axis of Vzz; Pt3's d orbitals hold 8.92 electrons, and dxy + dx²−y² − (dxz + dyz)/2 − dz² is −0.02, with z along the axis of Vzz. These counts move charge from anions to cations, so they compare only between sites with like neighbours, and to about 0.03 electron. A positive imbalance makes Vzz more positive, but uneven p orbitals, which aren't counted, often outweigh it.", "The gradient at Pt1, Pt2, Pt3 and Pt4 is what is left of large parts that cancel.", "At Co, a coarser mesh of k-points may change the gradient by up to a quarter, or by 0.04 × 10²¹ V/m² where it is small.", "We haven't compared a gradient at Pt1, Pt2, Pt3 and Pt4 with measurement, so the known error doesn't cover it.", "Where the asymmetry is near 1, Vzz's sign and axis say little."]}, "run_times": {"this_property": ["r²SCAN single point with electric field gradients (24 atoms, 512 k-points, spin-polarised): 4.0 min on 16 vCPUs (Intel Xeon).", "r²SCAN single point with electric field gradients on a coarser k-mesh as a check (24 atoms, 324 k-points, spin-polarised): 3.6 min on 16 vCPUs (Intel Xeon).", "r²SCAN single point (24 atoms, 324 k-points, spin-polarised): 90 s on 16 vCPUs (AMD EPYC).", "Together these used 2.4 vCPU-hours."]}}